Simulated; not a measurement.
{"formula": "Sr3Zn2Ge3", "space_group": "Cmcm", "property": "optical response and colour of a metal", "method": {"name": "r²SCAN", "program": "dft", "known_error": "In our tests on 21 metals, its reflectance near 633 nm missed the measured one by 4 percentage points in the median, but by 19 to 28 in copper, TiN and AuAl₂, and in an earlier test by 38 in VN."}, "notes": ["The spectrum is that of independent particles, without local fields or spin–orbit coupling. The free electrons' damping isn't calculated, but taken as 0.1 eV. The transitions between bands are smeared by 0.1 eV, and their lifetimes, which would smooth peaks and dips, are left out.", "A reflectance is a flat surface's at normal incidence, and the colour is that of its mirror reflection in daylight. They and ε are means over polarisations. The film is free-standing and has that mean ε, and the sunlight is AM1.5G. The sphere is far smaller than the wavelength, and a value for a range is a mean over photon energy."], "caution": "Some of these results are doubtful; see the notes after them.", "structure": {"cell": {"a": 4.701, "b": 10.881, "c": 15.183}, "sites": [["Sr", "4c", 0, 0.1193, 0.25], ["Sr", "8f", 0, 0.4027, 0.1087], ["Zn", "8f", 0, 0.2929, 0.5939], ["Ge", "4c", 0, 0.8145, 0.25], ["Ge", "8f", 0, 0.1125, 0.033]], "relaxed_in": "r²SCAN", "starting_structure": "a guess, made by putting other elements into a known structure and scaling its cell"}, "values": {"unscreened_plasma_energy_of_free_electrons_eV": null, "polarisation_of_plasmon_and_onset": "none, as they are those of the mean ε", "lowest_plasmon_eV": null, "interband_onset_eV": null, "reflectance_percent": {"450 nm": 58, "550 nm": 51, "633 nm": 51, "650 nm": 51}, "permittivity_at_633_nm": {"ε1": 12, "ε2": 24}, "interband_ε2": {"0.5 eV": 4.8, "0.75 eV": 7.0, "1 eV": 14, "1.25 eV": 15, "1.5 eV": 17, "2 eV": 23, "3 eV": 19, "5 eV": 5.5}, "colour_CIELAB": {"L*": 76, "a*": 3, "b*": -6, "C*": 6}, "sunlight_absorbed_by_an_opaque_piece_percent": 50, "daylight_through_a_10_nm_film_percent": 19, "width_of_hyperbolic_range_eV": 0.0, "absorption_of_a_small_sphere_in_water_um2_per_um3": {"400 to 700 nm": 9.8, "700 to 1350 nm": 2.8}, "mean_interband_ε2_from_800_to_2500_nm": 12}, "ground_state": {"method": "r²SCAN", "program": "dft", "energy_above_hull_meV_per_atom": 79, "magnetic_order": "none"}, "notes_on_the_results": {"notes": ["In this method it is a semimetal, whose few free carriers depend on how the Fermi level is smeared. Their plasma energy comes out about 1.0 eV (1.4 along a, 0.8 along b and 0.6 along c), which is too rough to count as a value, and the plasmon gets none either.", "Up to 8 eV, the mean ε₂ of the transitions between bands has a local peak of 27 at 2.7 eV. It is already over 1 at 0.3 eV, the lowest energy that is looked at, so no onset is given.", "At 633 nm, by axis, ε is 11 + 17i along a, 13 + 31i along b and 12 + 23i along c. Depending on the polarisation, it reflects 46% along a, 56% along b and 52% along c, a contrast of 11 points by the unrounded values.", "The absorption of a small sphere of it in water has no strong, clear peak between 0.5 and 5 eV, but rises to 98 μm² per μm³ by 5 eV. The sphere's plasmon needs ε₁ near −3.5 and a small ε₂.", "From 2.69 eV to 3.12 eV, ε₁ is negative for one polarisation and positive for another. But to count as hyperbolic it has to be larger in size than ε₂ in both, and no such range is 0.05 eV wide. Within that stretch it comes nearest at 2.81 eV, where ε is 4.7 + 20i along a, −6.7 + 28i along b and −5.3 + 24i along c."]}, "run_times": {"this_property": ["r²SCAN single point with independent-particle optics (16 atoms, 160 k-points, 40-point k-mesh for the optics, 235 bands, k·p interpolation between the k-points): 90 s on 16 vCPUs (Intel Xeon)."]}}